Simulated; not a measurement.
{"property": "core-level binding energies and their shifts (XPS)", "surface": "α-quartz SiO₂(0001) with 9.7 geminal silanols per nm²", "species": "AcOH (acetic acid), adsorbed whole. No atom of it is within bonding distance of the surface. It donates 1 hydrogen bond and accepts 2 hydrogen bonds.", "structure_from": "r²SCAN+rVV10 in our DFT code relaxed it, after a search with a learned potential. It's the lowest structure found in which the adsorbate stays whole, and its reactions, which may lead lower, weren't searched for. In that functional it lies at -0.73 eV from the clean slab and the free adsorbate.", "series": ["Core levels after adsorption of the carboxylic acids, RCOOH, on α-quartz SiO₂(0001) with 9.7 geminal silanols per nm², changing the group R", "Core levels after adsorption of AcOH on hydroxylated SiO₂, changing its form and face", "Core levels after adsorption of AcOH on α-quartz SiO₂(0001), changing how the surface is ended"], "slab": "The slab was cut from the bulk crystal, with five planes of Si. Its lowest layers are held at the bulk's places, and their cut bonds are capped with OH. Its top was annealed with the learned potential PET-MAD-S 1.6, and r²SCAN+rVV10 then chose among several forms. Here its cell has 35 Si, 86 O, 32 H and 2 C in all, on 1.44 nm², which makes 0.70 of the added species per nm².", "definition": "A binding energy is the energy that takes one electron out of that atom's core shell, with the other electrons relaxed and the nuclei held, as in the main line of an X-ray photoelectron spectrum (XPS). It counts from the clean face's vacuum level, with the substrate's own lines held where they are on the clean face, as spectra are aligned in practice. A measured spectrum counts from the sample's Fermi level, and so lies several eV lower, so it's the distances between the lines here, the substrate's included, that compare with one. A shift is this line less the other, so that a positive one is a higher binding energy. Its initial-state part is the change in the depth of the shell's Kohn–Sham level without a hole, and its final-state part is the rest, which is negative where the hole is better screened. Satellites, multiplets and vibrations are left out.", "method": "Plane-wave PAW DFT in VASP 6.6.1, in r²SCAN, HSE06 and PBEsol, all on that one structure, with a cutoff of 450 eV, real-space projectors, Gaussian smearing of 0.05 eV, the Γ point, and the Coulomb kernel cut off across the vacuum. The PAW files are Si_GW, O, H and C. Each energy is the difference of two self-consistent total energies, with and without the hole (ΔSCF). The hole is spherical and has no spin, and the rest of the core is frozen. The runs have no spin. The electron leaves the slab. Our own classical correction turns the thin slab, with a hole in every cell, into a thick solid with one hole. It treats the hole as a charge in a layered dielectric (after Komsa and Pasquarello, Phys. Rev. Lett. 110, 095505, 2013), whose permittivity is the slab's own answer to a field in r²SCAN. With a hole the bands' fillings are held, with few or no empty bands, so VASP's warnings of too few bands and of their order are expected. The energy is minimised until a step gains under 3 meV, or for at most 16 steps (twice, if those still gain over 30), in PBEsol from the ground state's orbitals, and then in each other functional from the last one's. That aims at the state which grows out of the ground state, though where the hole pulls an empty level down, electrons can drift into it. Charges are Bader's, from critic2, and count the hole's own. They're only a rough guide to a shift, since a hole makes its atom's basin swell, and the border between two atoms of one element moves easily. So a species' gain of Bader electrons overstates what the hole draws from the slab, most of all where its atom is bonded to the surface. A bond here is a distance within about 0.4 Å of the sum of two covalent radii.", "scale": "The calculation gives only differences, so each functional is made to match one measured line of each element, which no shift depends on: O 1s at 539.9 eV in H2O gas (as given by Ozaki et al., 2016); C 1s at 290.84 eV in CH4 gas (as given by Wang and Chong, 2025); Si 2p3/2 at 107.1 eV in SiH4 gas (our estimate from the 107.3 eV that Ozaki et al., 2016 give for Si 2p, which we take for the doublet's centre).", "known_errors": "Our lab check was on OH, water and small molecules on oxides, half of them on TiO₂. r²SCAN missed 14 measured shifts between two lines of one element in one sample by 0.30 eV on average, or 11% of their mean size (HSE06 by 0.31 eV and PBEsol by 0.29 eV), and by 1.1 at most, and had the right sign in 14 of the 14 of 0.2 eV or more. It missed 4 distances between lines of unlike elements by 0.34 eV on average, or 0.16% (HSE06 by 0.26 eV and PBEsol by 0.53 eV), and by 0.5 at most. That met our own marks. It had no case like this one, with such a species on this sort of substrate, so these values' errors may be larger. On the molecules by which we chose the PAW files, r²SCAN's shifts differed on average from those of all-electron PySCF, whose whole core relaxes, by 0.03 eV for O (2%; 8 molecules; 0.05 eV in the final-state part alone), 0.05 eV for C (1%; 10 molecules; 0.03 eV in the final-state part alone) and 0.18 eV for Si (7%; 6 molecules; 0.11 eV in the final-state part alone). In tests on a few insulators and semiconductors, a line moved by 0.03 eV on average and 0.16 at most with the holes twice as far apart, at the same coverage (21 holes, in PBEsol); by 0.03 eV on average and 0.10 at most with a thicker slab (9 holes, in PBEsol); by 0.01 eV on average and 0.08 at most with a finer k-mesh (15 holes, in PBEsol); by 0.03 eV on average and 0.13 at most with a cutoff of 600 eV and exact projectors (9 holes, in r²SCAN). Between our thin slabs of one compound, the distance of the substrate's own lines from each other varies by up to about 0.4 eV (0.7 in SrTiO₃). No shift of a surface species from a free molecule was checked against measurements, and such a one also has the error of the face's vacuum level. The lines are for this coverage, and include the field of the species in the other cells. In three PBEsol tests outside metals, a quarter of the coverage moved a line by 0.14 to 0.37 eV, or 14 to 27% of the species' change to the vacuum level. A line also depends on its structure: bonds 0.02 Å shorter moved one molecule's Hf 4f by 0.22 eV.", "substrate": {"about": "Its own lines are of a hole on one atom near the clean slab's middle, which is only 5 Å under its outermost atoms, moved by their initial-state shifts to the mean of that element's atoms there.", "binding_energy_eV": {"Si 2p3/2": {"r²SCAN": 108.69, "HSE06": 108.74, "PBEsol": 108.44}, "O 1s": {"r²SCAN": 538.0, "HSE06": 537.98, "PBEsol": 537.98}}, "electronic_permittivity_in_the_slab's_middle_in_r²SCAN": 2.4, "change_of_the_vacuum_level_from_the_clean_face's_in_r²SCAN_eV": -0.61}, "lines": [{"line": "O 1s", "atom": "O1", "which_is": "O in AcOH (which has no bond to the surface), bonded to C", "atoms_like_it_with_itself": 1, "bond_lengths_ang": {"C": [1.23]}, "hydrogen_bonds": ["accepted from O, 1.70 Å from the H", "accepted from O, 1.76 Å from the H"], "height_over_the_clean_face's_outermost_heavy_atom_ang": 1.4, "binding_energy_eV": {"r²SCAN": 538.61, "HSE06": 538.6, "PBEsol": 538.65}, "shifts": [{"from": "the substrate's own line", "eV": {"r²SCAN": 0.61, "HSE06": 0.62, "PBEsol": 0.67}, "initial-state_part_in_r²SCAN_eV": 0.46, "final-state_part_in_r²SCAN_eV": 0.15}, {"from": "free AcOH's O bonded to C", "eV": {"r²SCAN": 0.42, "HSE06": 0.4, "PBEsol": 0.39}, "initial-state_part_in_r²SCAN_eV": 1.53, "final-state_part_in_r²SCAN_eV": -1.11}], "in_r²SCAN": {"bader_charge_without_and_with_the_hole_e": [-1.24, -0.71], "species'_gain_of_bader_electrons_with_the_hole": 0.11, "correction_for_the_hole's_images_already_included_eV": 2.6}}, {"line": "C 1s", "atom": "C2", "which_is": "C in AcOH (which has no bond to the surface), bonded to 2 O and C", "atoms_like_it_with_itself": 1, "bond_lengths_ang": {"O": [1.23, 1.31], "C": [1.49]}, "height_over_the_clean_face's_outermost_heavy_atom_ang": 2.1, "doubt": "Its energy was slow to settle, probably as electrons drifted into a level that the hole pulls down. So every functional's value may include some or all of that transfer, and a measured line may be split, or lie higher. ", "binding_energy_eV": {"r²SCAN": 295.6, "HSE06": 295.87, "PBEsol": 295.44}, "shifts": [{"from": "free AcOH's C bonded to 2 O and C", "eV": {"r²SCAN": 0.34, "HSE06": 0.39, "PBEsol": 0.27}, "initial-state_part_in_r²SCAN_eV": 1.41, "final-state_part_in_r²SCAN_eV": -1.07}], "in_r²SCAN": {"bader_charge_without_and_with_the_hole_e": [1.58, 0.48], "species'_gain_of_bader_electrons_with_the_hole": 0.13, "correction_for_the_hole's_images_already_included_eV": 2.63}}, {"line": "O 1s", "atom": "O3", "which_is": "O in AcOH (which has no bond to the surface), bonded to H and C", "atoms_like_it_with_itself": 1, "bond_lengths_ang": {"H": [1.0], "C": [1.31]}, "hydrogen_bonds": ["donated to O, 1.67 Å from the H"], "height_over_the_clean_face's_outermost_heavy_atom_ang": 2.3, "binding_energy_eV": {"r²SCAN": 539.86, "HSE06": 539.88, "PBEsol": 539.81}, "shifts": [{"from": "the substrate's own line", "eV": {"r²SCAN": 1.86, "HSE06": 1.9, "PBEsol": 1.83}, "initial-state_part_in_r²SCAN_eV": 1.35, "final-state_part_in_r²SCAN_eV": 0.51}, {"from": "free AcOH's O bonded to H and C", "eV": {"r²SCAN": -0.27, "HSE06": -0.27, "PBEsol": -0.33}, "initial-state_part_in_r²SCAN_eV": 0.82, "final-state_part_in_r²SCAN_eV": -1.09}], "in_r²SCAN": {"bader_charge_without_and_with_the_hole_e": [-1.23, -0.72], "species'_gain_of_bader_electrons_with_the_hole": 0.11, "correction_for_the_hole's_images_already_included_eV": 2.63}}, {"line": "C 1s", "atom": "C4", "which_is": "C in AcOH (which has no bond to the surface), bonded to 3 H and C", "atoms_like_it_with_itself": 1, "bond_lengths_ang": {"H": [1.09, 1.09, 1.09], "C": [1.49]}, "height_over_the_clean_face's_outermost_heavy_atom_ang": 2.9, "binding_energy_eV": {"r²SCAN": 291.68, "HSE06": 291.73, "PBEsol": 291.61}, "shifts": [{"from": "free AcOH's C bonded to 3 H and C", "eV": {"r²SCAN": 0.11, "HSE06": 0.12, "PBEsol": 0.05}, "initial-state_part_in_r²SCAN_eV": 0.84, "final-state_part_in_r²SCAN_eV": -0.73}], "in_r²SCAN": {"bader_charge_without_and_with_the_hole_e": [0.01, -1.14], "species'_gain_of_bader_electrons_with_the_hole": 0.07, "correction_for_the_hole's_images_already_included_eV": 2.73}}], "agreement_of_the_functionals": {"shifts_whose_sign_they_agree_on": 5, "shifts_whose_sign_they_disagree_on": 0, "other_shifts_within_0.1_eV_of_zero_in_one_or_more": 1, "their_mean_span": "0.07 eV, or 11% of the shifts' mean size"}, "clean_face's_top_atoms'_binding_energies_in_r²SCAN_eV": ["O bonded to H and Si, 0.3 Å deep: 538.32", "O bonded to 2 Si, 1.5 Å deep: 538.17", "O bonded to 2 Si, 2.3 Å deep: 538.12"], "structure": {"about": "In Å, with z along the outward normal. The atoms with lines are numbered, and the rest of the species and the slab's nearest atoms follow.", "cell_ang": [[12.878, 0.0, 0.0], [-6.439, 11.153, 0.0], [0.0, 0.0, 24.0]], "atoms": ["O1 0.00 0.00 0.00", "C2 0.29 -0.95 0.72", "O3 -0.48 -2.01 0.85", "C4 1.56 -1.03 1.50", "H 1.35 -1.39 2.51", "H 2.06 -0.07 1.52", "H 2.21 -1.77 1.03", "H -1.23 -1.99 0.19", "O -2.10 -2.29 -1.20", "H 1.15 1.02 -0.72", "H -1.27 0.41 -1.14", "H -3.04 -2.10 -1.37", "O 1.82 1.44 -1.30", "H 2.81 -1.73 -1.62", "O -1.88 0.60 -1.88", "Si -1.18 -2.84 -2.44", "O 2.45 -3.44 -1.44", "O 3.20 -0.84 -1.68", "O -0.31 -4.10 -1.90", "H 1.50 -3.65 -1.50", "O -0.02 -1.81 -2.88", "H -0.74 -4.93 -1.61", "Si 2.53 0.46 -2.39"]}, "run_times": ["the ground state of a slab in VASP, in PBEsol and then r²SCAN and then HSE06, with its answer to a field (155 atoms): 1,659 s on 16 vCPUs (Intel Xeon).", "a core hole of a slab in VASP, in PBEsol and then r²SCAN and then HSE06, 4 runs (155 atoms): 961 to 1,382 s each on 16 vCPUs (AMD EPYC, Intel Xeon)."]}